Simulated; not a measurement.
{"material": "amorphous SiO₂/largely crystalline HfO₂ with an oxide layer of 50% Ag and 50% Dy", "family": "dipole layers between amorphous silica and largely crystalline hafnia", "design": {"dopant": "Ag", "codopant": "Dy", "share": 50}, "added_cations_1e14_per_cm2": {"Ag": 3.63, "Dy": 3.63}, "method": "Learned potentials made this structure. NEP89 quenched the two films, and PET-MAD relaxed them, and then, with every mass set to 25 u, melted the middle of the stack at 5000 K, held it at 3200 K for 4.5 ps, cooled it to 1400 K in 9 ps and then to 100 K, and relaxed it. r²SCAN in our DFT code at 500 eV (PAW, Γ point, dipole correction) then relaxed it for up to 12 steps, towards 0.12 eV/Å. Atoms tagged 0 stayed where the potentials put them, and those tagged 2 moved as one body. The undoped stacks' and crystalline oxides' values were calculated beforehand in our DFT code, with the same PAW files. A threshold shift is the vacuum step of a blank, which is the same stack with a layer of HfO₂, less this stack's. The learned potential is poor for open 4f shells, so it melted Y in place of Dy, and only the DFT relaxation tells the two apart. There Dy is trivalent, with its 4f electrons held in the core, so their levels are left out of the gap.", "check_against_measurements": "This method missed its check: for six elements, differences between mean shifts were 0.32 V off, where 0.25 was allowed and predicting no change gives 0.44. That supports a large change's direction, and not its size. The other quantities are unchecked. No measured shift was compared for Ag. Measured with Dy alone, in other stacks: about −0.25 V from a 1 nm cap, of which an unknown share reached the interface (Van Elshocht et al., Journal of Vacuum Science and Technology B 27, 209, 2009).", "limits": "There is no silicon channel, gate metal or fixed charge, and the layer was put at the interface by hand. The potentials have no explicit long-range electrostatics. PET-MAD's energies favour large dipoles more than r²SCAN's do, so it probably exaggerates differences between layers. The slab's free faces can set its gap. The melt's height is fixed by an assumed volume for each oxide, which the added thickness mostly repeats.", "note": "This is one small glass. Its step scatters from glass to glass by 0.6 to 1.2 V, depending on the layer, so only the mean of many is a prediction. A state's shares are as our DFT code divides it among the atoms, and another division would give other shares.", "caution": "Some of these results are doubtful; see the notes after them.", "zero_of_the_shifts": "The blank only adds HfO₂ to HfO₂, which should shift nothing, yet its vacuum step lies 0.26 ± 0.05 V from that of the stack with no layer, for an unknown cause. So the zero of these shifts is unsure by about that much, and those from the blank were mostly more negative than the measured ones.", "threshold_shift_of_all_cells_V": {"mean": -0.834, "standard_error": 0.084, "cells": 120, "mean_from_the_stack_with_no_layer": -0.566}, "r2SCAN": {"vacuum_step_hafnia_less_silica_eV": -2.009, "slab_gap_eV": 1.503, "highest_filled_state_shares": {"O": 0.66, "Si": 0.03, "Hf": 0.0, "Ag": 0.31, "Dy": 0.0}, "lowest_empty_state_shares": {"O": 0.38, "Si": 0.02, "Hf": 0.02, "Ag": 0.56, "Dy": 0.03}, "threshold_shift_V": 0.114, "largest_force_left_eV_per_angstrom": 0.102, "dopants": {"Ag": {"effective_coordination_number": 2.6, "oxygen_bond_angstrom": 2.257, "share_of_its_oxygens_on_Si": 0.83, "share_of_its_oxygens_on_Hf": 0.25}, "Dy": {"effective_coordination_number": 5.15, "oxygen_bond_angstrom": 2.223, "share_of_its_oxygens_on_Si": 0.43, "share_of_its_oxygens_on_Hf": 0.71}}, "Si_O_Si_bridges": 39, "oxygens_on_one_Si": 19, "O_O_bonds": 0}, "structure_from_the_learned_potentials": {"cell_angstrom": [10.5, 10.5, 29.0], "elements": "O O O O Si Si O Si Si Si Si O O Si O O O O Si O O O Si O O O Si Si O Si Si Si Si O O O O Si O O O Si O Si O O O O Si O O O O O O Si Si O Si O O O O O Si O O O O Si O O Hf O O O O O O O O O O O O O O Hf O Hf O Hf O O Hf O O O O O Hf Hf O Hf O O O O O Hf O Hf Hf Hf O Hf O Hf O Hf O O O O O O Hf Hf Hf O Hf O O O Hf Hf Hf O O O O Hf Hf O O O Ag O O Dy O O Ag Ag Dy O Ag O Dy Dy", "tags": "1110011010111111010010010010010001010111011110111000001101001110101001011121111211222112221122121211212122222221122212121212111222121121211211121111111111111111", "positions_angstrom": [[9.946, 0.977, 11.126], [2.281, 9.904, 15.908], [3.147, 4.94, 12.586], [1.158, 9.436, 7.333], [10.282, 9.322, 8.139], [7.471, 8.291, 12.268], [4.648, 0.741, 15.515], [3.871, 9.848, 6.647], [2.068, 3.751, 12.372], [7.702, 5.45, 6.599], [4.2, 0.074, 9.477], [3.117, 10.409, 13.447], [9.004, 5.408, 14.936], [9.578, 0.718, 19.72], [4.356, 5.841, 15.788], [1.292, 3.833, 10.939], [6.388, 6.367, 6.399], [6.911, 6.678, 15.944], [8.786, 3.986, 8.992], [4.925, 8.612, 6.477], [10.225, 4.704, 9.104], [4.45, 1.598, 8.969], [5.206, 7.167, 7.16], [6.855, 7.617, 10.947], [5.641, 7.363, 8.725], [8.546, 9.056, 5.559], [3.599, 10.12, 14.994], [4.771, 2.083, 7.455], [7.656, 3.997, 5.864], [1.084, 5.1, 9.854], [1.164, 9.407, 5.721], [3.706, 4.853, 8.055], [9.131, 0.048, 5.962], [4.889, 4.726, 9.115], [3.899, 6.18, 7.12], [8.541, 3.283, 10.452], [9.299, 10.493, 7.592], [8.834, 2.15, 11.627], [5.832, 0.846, 18.205], [5.496, 9.724, 9.917], [9.624, 7.906, 7.679], [10.119, 9.828, 11.247], [1.067, 6.446, 10.685], [6.5, 0.583, 12.712], [7.498, 1.232, 11.652], [0.422, 7.996, 5.313], [4.192, 7.708, 10.981], [6.448, 9.462, 12.717], [5.501, 8.07, 10.147], [3.931, 3.467, 7.224], [6.352, 2.299, 7.323], [4.395, 0.877, 6.412], [0.125, 0.099, 5.256], [2.744, 9.601, 5.462], [6.931, 0.991, 14.199], [3.5, 0.908, 12.243], [9.46, 7.758, 6.043], [8.856, 9.046, 11.888], [7.792, 2.586, 6.67], [8.871, 6.288, 5.823], [7.666, 7.159, 13.423], [9.283, 2.689, 13.055], [0.182, 9.996, 19.34], [8.246, 1.367, 5.68], [6.285, 0.777, 15.679], [8.867, 2.793, 7.881], [3.173, 0.222, 10.769], [2.251, 5.004, 8.754], [7.91, 5.144, 8.204], [7.542, 5.993, 14.578], [3.472, 9.816, 8.235], [10.47, 9.405, 9.719], [4.514, 4.334, 19.591], [0.848, 7.499, 18.597], [1.453, 9.564, 23.742], [6.85, 9.923, 16.349], [3.474, 7.643, 17.763], [3.222, 4.174, 18.004], [5.957, 7.944, 18.041], [6.696, 6.065, 23.744], [2.905, 0.967, 18.193], [4.453, 8.755, 14.886], [1.768, 7.813, 21.925], [9.511, 9.568, 23.692], [9.507, 6.072, 23.699], [3.774, 3.498, 14.995], [1.468, 5.509, 16.264], [5.548, 0.816, 23.313], [4.298, 4.323, 21.732], [8.14, 6.069, 22.222], [8.462, 9.763, 20.164], [4.591, 7.803, 19.646], [4.298, 0.816, 21.727], [7.024, 4.318, 21.929], [7.06, 2.514, 18.421], [7.023, 0.817, 21.928], [3.14, 6.086, 19.999], [4.254, 6.076, 23.69], [0.706, 2.558, 16.598], [2.144, 7.061, 13.975], [5.552, 4.317, 23.316], [4.381, 0.858, 19.629], [7.022, 7.817, 21.931], [5.087, 7.596, 16.277], [1.771, 0.816, 21.925], [9.55, 0.817, 21.738], [9.51, 2.567, 23.693], [6.697, 9.567, 23.744], [1.768, 4.319, 21.919], [2.886, 9.565, 22.208], [4.255, 9.568, 23.682], [1.745, 2.651, 18.239], [2.685, 5.233, 14.719], [0.305, 0.815, 23.319], [9.549, 4.319, 21.739], [5.548, 7.816, 23.317], [8.271, 2.557, 20.169], [0.306, 4.316, 23.32], [6.546, 4.746, 14.284], [0.303, 7.814, 23.323], [3.158, 9.471, 19.99], [1.452, 6.062, 23.743], [8.831, 6.055, 19.969], [1.453, 2.569, 23.736], [5.869, 4.27, 17.795], [3.1, 2.619, 20.119], [5.431, 3.984, 15.764], [2.888, 6.067, 22.211], [8.138, 9.567, 22.221], [4.255, 2.568, 23.681], [9.618, 4.061, 19.666], [6.697, 2.567, 23.74], [5.061, 1.218, 12.325], [0.116, 2.073, 19.501], [8.14, 2.567, 22.219], [9.757, 8.058, 19.636], [2.887, 2.568, 22.206], [5.683, 9.549, 19.902], [8.468, 4.086, 18.039], [9.55, 7.814, 21.738], [0.862, 4.538, 18.919], [2.078, 5.948, 18.106], [7.116, 9.703, 18.418], [4.297, 7.815, 21.729], [1.202, 3.986, 13.74], [8.508, 0.873, 18.381], [0.83, 9.473, 14.302], [2.621, 2.232, 12.339], [5.622, 2.653, 19.846], [7.362, 6.088, 18.232], [0.879, 9.385, 12.124], [8.486, 8.082, 18.175], [0.085, 6.809, 14.486], [1.332, 1.702, 9.882], [1.962, 9.481, 18.091], [5.714, 6.041, 19.758], [4.796, 4.988, 11.148], [6.66, 2.289, 16.276], [10.017, 3.421, 14.988], [2.292, 7.641, 11.909]]}, "structure_after_r2SCAN": {"cell_angstrom": [10.5, 10.5, 29.0], "elements": "O O O O Si Si O Si Si Si Si O O Si O O O O Si O O O Si O O O Si Si O Si Si Si Si O O O O Si O O O Si O Si O O O O Si O O O O O O Si Si O Si O O O O O Si O O O O Si O O Hf O O O O O O O O O O O O O O Hf O Hf O Hf O O Hf O O O O O Hf Hf O Hf O O O O O Hf O Hf Hf Hf O Hf O Hf O Hf O O O O O O Hf Hf Hf O Hf O O O Hf Hf Hf O O O O Hf Hf O O O Ag O O Dy O O Ag Ag Dy O Ag O Dy Dy", "tags": "1110011010111111010010010010010001010111011110111000001101001110101001011121111211222112221122121211212122222221122212121212111222121121211211121111111111111111", "positions_angstrom": [[9.914, 1.119, 11.072], [2.135, 10.272, 15.895], [3.044, 5.175, 12.6], [1.158, 9.436, 7.333], [10.282, 9.322, 8.139], [7.405, 8.496, 12.249], [4.49, 1.105, 15.506], [3.871, 9.848, 6.647], [1.998, 3.955, 12.388], [7.702, 5.45, 6.599], [4.157, 0.098, 9.48], [2.981, 10.697, 13.438], [8.916, 5.667, 14.957], [9.44, 1.146, 19.684], [4.233, 6.212, 15.743], [1.182, 4.036, 10.989], [6.388, 6.367, 6.399], [6.81, 6.994, 15.948], [8.786, 3.986, 8.992], [4.925, 8.612, 6.477], [10.237, 4.689, 9.036], [4.45, 1.598, 8.969], [5.206, 7.167, 7.16], [6.763, 7.721, 11.006], [5.641, 7.363, 8.725], [8.546, 9.056, 5.559], [3.454, 10.471, 14.985], [4.771, 2.083, 7.455], [7.656, 3.997, 5.864], [1.046, 5.202, 9.798], [1.164, 9.407, 5.721], [3.706, 4.853, 8.055], [9.131, 0.048, 5.962], [4.906, 4.736, 9.097], [3.899, 6.18, 7.12], [8.521, 3.392, 10.474], [9.299, 10.493, 7.592], [8.809, 2.259, 11.627], [5.694, 1.258, 18.198], [5.466, 9.768, 9.917], [9.624, 7.906, 7.679], [10.07, 9.977, 11.2], [1.023, 6.613, 10.513], [6.411, 0.78, 12.687], [7.462, 1.369, 11.652], [0.422, 7.996, 5.313], [4.105, 7.79, 10.91], [6.395, 9.661, 12.743], [5.451, 8.115, 10.123], [3.931, 3.467, 7.224], [6.352, 2.299, 7.323], [4.395, 0.877, 6.412], [0.125, 0.099, 5.256], [2.744, 9.601, 5.462], [6.761, 1.295, 14.164], [3.415, 1.092, 12.174], [9.46, 7.758, 6.043], [8.766, 9.234, 11.79], [7.792, 2.586, 6.67], [8.871, 6.288, 5.823], [7.668, 7.439, 13.459], [9.258, 2.795, 13.056], [0.04, 10.416, 19.313], [8.246, 1.367, 5.68], [6.126, 1.152, 15.649], [8.867, 2.793, 7.881], [3.098, 0.306, 10.75], [2.251, 5.004, 8.754], [7.91, 5.144, 8.204], [7.466, 6.287, 14.599], [3.472, 9.816, 8.235], [10.481, 9.475, 9.715], [4.379, 4.743, 19.571], [0.713, 7.915, 18.593], [1.322, 9.99, 23.719], [6.709, 10.32, 16.348], [3.345, 8.046, 17.732], [3.09, 4.598, 17.982], [5.828, 8.34, 18.029], [6.564, 6.492, 23.722], [2.77, 1.376, 18.188], [4.326, 9.113, 14.911], [1.636, 8.24, 21.902], [9.379, 9.995, 23.669], [9.376, 6.499, 23.677], [3.674, 3.835, 15.014], [1.352, 5.919, 16.232], [5.417, 1.242, 23.29], [4.166, 4.749, 21.709], [8.008, 6.495, 22.2], [8.32, 10.185, 20.14], [4.449, 8.21, 19.62], [4.166, 1.242, 21.704], [6.892, 4.744, 21.906], [6.922, 2.926, 18.406], [6.891, 1.243, 21.906], [3.005, 6.506, 19.974], [4.122, 6.502, 23.667], [0.592, 2.922, 16.591], [2.042, 7.341, 13.873], [5.42, 4.744, 23.294], [4.245, 1.273, 19.608], [6.89, 8.244, 21.908], [4.968, 7.945, 16.267], [1.639, 1.242, 21.902], [9.418, 1.244, 21.716], [9.378, 2.993, 23.671], [6.565, 9.994, 23.722], [1.637, 4.746, 21.896], [2.754, 9.991, 22.186], [4.123, 9.995, 23.659], [1.623, 3.07, 18.221], [2.566, 5.561, 14.694], [0.174, 1.242, 23.297], [9.418, 4.746, 21.717], [5.416, 8.243, 23.294], [8.146, 2.956, 20.143], [0.174, 4.742, 23.298], [6.445, 5.074, 14.275], [0.172, 8.241, 23.3], [3.018, 9.883, 19.964], [1.32, 6.488, 23.72], [8.697, 6.477, 19.951], [1.321, 2.996, 23.713], [5.733, 4.661, 17.797], [2.968, 3.049, 20.097], [5.312, 4.367, 15.757], [2.757, 6.493, 22.189], [8.006, 9.994, 22.198], [4.124, 2.994, 23.658], [9.491, 4.477, 19.641], [6.565, 2.993, 23.718], [4.983, 1.369, 12.224], [-0.019, 2.495, 19.474], [8.008, 2.993, 22.196], [9.616, 8.476, 19.61], [2.756, 2.995, 22.184], [5.544, 9.958, 19.885], [8.328, 4.495, 18.037], [9.419, 8.24, 21.716], [0.726, 4.956, 18.888], [1.932, 6.365, 18.066], [6.973, 10.105, 18.399], [4.166, 8.242, 21.706], [1.13, 4.197, 13.757], [8.376, 1.283, 18.345], [0.675, 9.774, 14.298], [2.589, 2.454, 12.267], [5.495, 3.067, 19.844], [7.224, 6.488, 18.231], [0.792, 9.552, 12.136], [8.352, 8.493, 18.154], [-0.05, 7.089, 14.341], [1.273, 1.949, 9.805], [1.821, 9.889, 18.072], [5.582, 6.453, 19.748], [4.541, 5.038, 11.068], [6.529, 2.656, 16.246], [9.899, 3.676, 14.935], [2.19, 7.824, 11.777]]}, "notes_on_the_results": {"known_limit": "Where our DFT code holds a lanthanide's 4f shell in the core, it uses pslibrary's PAW files with an added f projector. That projector was set by agreement with VASP, so a repeat in VASP isn't wholly independent. "}, "run_times": ["melt and quench of 2 cells with the learned potential PET-MAD, 64 runs (160 atoms): 2,062 to 4,887 s each on 4 vCPUs (AMD EPYC, Intel Xeon).", "r²SCAN relaxation in our DFT code, 120 runs (160 atoms): 135 to 909 s each on 16 vCPUs (AMD EPYC, Intel Xeon).", "HSE06 single point in our DFT code, 3 runs (160 atoms): 547 to 818 s each on 16 vCPUs (AMD EPYC)."]}